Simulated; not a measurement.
{"formula": "HfNH", "space_group": "F-43m", "property": "relaxed structure and formation energy", "method": {"name": "r²SCAN", "program": "dft", "known_error": "On compounds other than oxides and halides in our tests, it missed measured formation enthalpies by 0.06 eV per atom and volumes by 1.6% on average. Its competing phases and elements may have used any of our builds. Put on one zero, their energies agreed within 0.13 meV per atom in nine of ten, but about one magnetic run in fifty ended in another state."}, "notes": ["A learned potential took the relaxation's first steps, and DFT finished it. No distortion of lower symmetry was looked for, except any that an order of spins or orbitals brings, so the crystal may be unstable against one.", "The values with spin–orbit coupling rest on a further run, with no atom moved. All the others leave it out.", "The hull is built from a list of measured and predicted phases of these elements, in the same method. Most of those were relaxed by a learned potential and then loosely by DFT, which in a few left the potential's cell as it was.", "In our tests the cohesive energies of 22 transition metals missed by 0.4 eV per atom on average, and a compound carries its elements' errors in proportion.", "The formation energy leaves out zero-point energy, which matters with so much hydrogen.", "The formation energy is relative to hcp Hf, N₂ molecules and H₂ molecules.", "Our list of phases has no other structure of this formula, so none was compared.", "The gap in r²SCAN is typically 20 to 30% too narrow, by our tests."], "structure": {"cell": {"a": 4.956}, "sites": [["Hf", "4a", 0, 0, 0], ["N", "4c", 0.25, 0.25, 0.25], ["H", "4d", 0.75, 0.75, 0.75]], "relaxed_in": "r²SCAN", "before_relaxation": {"source": "a calculated one from the Open Quantum Materials Database", "space_group": "F-43m", "cell": {"a": 4.951}, "sites": [["Hf", "4a", 0, 0, 0], ["N", "4c", 0.25, 0.25, 0.25], ["H", "4d", 0.75, 0.75, 0.75]]}}, "values": {"formation_energy_eV_per_atom": -1.332, "energy_above_hull_meV_per_atom": 0, "cohesive_energy_eV_per_atom": 5.83, "band_gap_eV": 2.4, "gap_is_direct": false, "least_direct_gap_eV": 2.64, "density_g_per_cm3": 10.56, "volume_Å3_per_atom": 10.14, "magnetic_order": "none", "formation_energy_with_spin_orbit_eV_per_atom": -1.328, "band_gap_with_spin_orbit_eV": 2.4, "least_direct_gap_with_spin_orbit_eV": 2.54, "dimensions_of_bonding": 3, "is_polar": false, "nearest_neighbours_Å": {"Hf–H": 2.15, "Hf–N": 2.15}, "neighbours": {"Hf": "4 N at 2.15 Å, 4 H at 2.15 Å and 12 Hf at 3.50 Å [HfN₄H₄ cube]", "N": "4 Hf at 2.15 Å", "H": "4 Hf at 2.15 Å"}, "lowest_mixture_of_other_formulas": [{"formula": "HfN", "space_group": "P6_3/mmc", "share_of_atoms": 0.667, "formation_energy_eV_per_atom": -1.918, "structure_is_from": "OQMD"}, {"formula": "H2", "share_of_atoms": 0.333}], "energy_above_that_mixture_meV_per_atom": -53}, "notes_on_the_results": {"notes": ["Through its 4 N and 4 H, Hf shares edges with 12 Hf.", "The HfN in the mixture lies 39 meV per atom below a measured form, which is in space group Fm-3m (COD 1539063).", "The relaxed crystal is itself among the listed phases, one from OQMD.", "No moments survive from a start with parallel spins.", "The band gap is indirect, from a point near k = (0.34, 0.34, 0.34) to a point near k = (0.38, 0, 0). The least direct gap lies at a point near k = (0.39, 0.39, 0). Here k is in the reciprocal axes of the conventional cell."]}, "run_times": {"relaxation_and_ground_state": ["The learned potential PET-MAD, first guess at the structure, which DFT may not use (3 atoms): 15 s on 4 vCPUs (AMD EPYC).", "r²SCAN single point, 3 runs (3 atoms): from 4 s (7×7×7 k-mesh, spin-polarised) to 5 s (11×11×11 k-mesh) on 4 vCPUs (AMD EPYC), summing to 13 s.", "r²SCAN relaxation (3 atoms, 7×7×7 k-mesh, 5 steps): 5 s on 4 vCPUs (AMD EPYC).", "r²SCAN single point with band energies, 5 runs (3 atoms, 7×7×7 k-mesh): from 4 s (bands at 34 k-points) to 5 s (bands at 11 k-points) on 4 vCPUs (AMD EPYC), summing to 22 s.", "r²SCAN+SOC single point with band energies (3 atoms, 6×6×6 k-mesh, bands at 11 k-points): 5 s on 4 vCPUs (AMD EPYC).", "Together these used 4.0 vCPU-minutes."]}}